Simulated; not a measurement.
{"material": "amorphous Ta₀.₇Ho₀.₃O₂.₂ on Ge", "family": "amorphous insulators on silicon, germanium and other cubic channels", "design": {"channel": "Ge", "host": "Ta", "guest": "Ho", "share": 0.3, "nitrogen": 0}, "what": "one cell of amorphous Ta₀.₇Ho₀.₃O₂.₂", "formula": "Ho9Ta21O66", "method": "Quenched from the melt with the learned potential PET-MAD, which also gave the vibrations, and relaxed with its cell in r²SCAN (our DFT code). The gap with vibrations is from one snapshot, so its difference from the gap at rest is noisy. A gap is at Γ. It passes over one filled level for every 20 anions, and up to as many empty ones that are spread over fewer than ten atoms. The optical permittivity is from r²SCAN in VASP.", "check_against_measurements": {"summary": "This method failed its check, against internal photoemission from one group on 12 channels and photoemission from seven groups on silicon. Between channels, a change in the insulator's conduction edge over the channel's valence edge was 0.68 eV off (root mean square), where 0.5 was allowed and predicting no change gives 0.70. A change of insulator was 0.69 eV off for electrons, against 0.64, and 0.87 for holes, against 0.92. Without silica, both were about twice as far off as predicting no change. Against internal photoemission, the conduction edges of insulators other than silica lay 0.5 eV too low on silicon, on average, and 0.5 eV too high on germanium. Barriers for holes were 0.7 eV too high on average, and Al₂O₃'s and HfO₂'s on silicon 0.9 to 2.3 eV too high. Nine of the alloy channels weren't compared, SiGe among them. The channel's gap, which the barrier for electrons subtracts, is unchecked, as are the density, the permittivity and the bonds.", "properties": {}}, "known_limit": "Where our DFT code holds a lanthanide's 4f shell in the core, it uses pslibrary's PAW files with an added f projector. That projector was set by agreement with VASP, so a repeat in VASP isn't wholly independent.", "caveats": ["The learned potential treated Ho as Y. DFT has Ho with its 4f shell in the core, so the edges leave out any 4f levels.", "By our own rule, a cell is partly crystallised if its cations' strongest Bragg peak is over half a perfect crystal's. Glassy ones have 0.15 to 0.4 of it, and some lie between.", "The hybrid's gaps of these glasses can miss those of real films by about 2 eV either way. Silica's is 9.9 eV against a measured 8.9 (Afanas'ev and Stesmans, 2000)."], "quench_ps": 14.4, "partly_crystallised": false, "density_g_cm3": 7.365, "optical_permittivity_zz": 3.812, "gap_ev": {"r2scan": 4.096, "hse06": 5.187, "dielectric_dependent_pbe0": 6.071, "dielectric_dependent_pbe0_with_vibrations": 5.797}, "cations": {"Ho": {"anions_around": 6.889, "median_bond_angstrom": 2.303}, "Ta": {"anions_around": 5.619, "median_bond_angstrom": 1.961}}, "largest_force_left_ev_angstrom": 0.041, "structure_from_learned_potential": {"lattice_angstrom": [[11.314, 0.0, 0.0], [0.0, 11.314, 0.0], [0.0, 0.0, 11.314]], "sites_fractional": [["Ta", 0.6302, 0.1992, 0.9219], ["O", 0.0588, 0.619, 0.3522], ["Ta", 0.8522, 0.5982, 0.5892], ["O", 0.6862, 0.7559, 0.0301], ["O", 0.8429, 0.3347, 0.041], ["O", 0.2132, 0.5296, 0.8701], ["Ta", 0.7859, 0.2896, 0.6937], ["Ho", 0.741, 0.7126, 0.846], ["Ta", 0.7713, 0.7912, 0.159], ["Ta", 0.8302, 0.5, 0.0525], ["Ta", 0.3786, 0.6475, 0.1796], ["Ta", 0.1504, 0.9347, 0.8405], ["Ta", 0.212, 0.2289, 0.3122], ["O", 0.6185, 0.3645, 0.3487], ["O", 0.008, 0.9534, 0.4627], ["O", 0.2302, 0.5725, 0.1731], ["O", 0.7169, 0.09, 0.0169], ["O", 0.0839, 0.7988, 0.2174], ["Ho", 0.8953, 0.8925, 0.6484], ["O", 0.6811, 0.9174, 0.2416], ["O", 0.7722, 0.5475, 0.4516], ["O", 0.6955, 0.6939, 0.2825], ["O", 0.6812, 0.3399, 0.8291], ["O", 0.5961, 0.4763, 0.6716], ["O", 0.1463, 0.3797, 0.5837], ["O", 0.7754, 0.9032, 0.8142], ["Ta", 0.0944, 0.2696, 0.6917], ["O", 0.4012, 0.6993, 0.6264], ["O", 0.7632, 0.952, 0.4946], ["Ta", 0.5621, 0.4767, 0.847], ["O", 0.8371, 0.4539, 0.6776], ["O", 0.2621, 0.2711, 0.7756], ["O", 0.8688, 0.121, 0.2536], ["O", 0.8871, 0.6602, 0.1497], ["O", 0.5001, 0.8516, 0.4572], ["Ta", 0.3922, 0.1519, 0.7689], ["O", 0.3718, 0.2241, 0.3114], ["O", 0.0276, 0.5692, 0.5795], ["O", 0.509, 0.5513, 0.2184], ["O", 0.681, 0.5131, 0.9655], ["Ta", 0.3579, 0.7817, 0.4845], ["O", 0.3926, 0.4982, 0.7485], ["O", 0.8847, 0.5867, 0.917], ["O", 0.138, 0.9477, 0.9993], ["Ho", 0.0191, 0.9966, 0.1491], ["O", 0.197, 0.7761, 0.8241], ["O", 0.5454, 0.6007, 0.4566], ["Ho", 0.3624, 0.674, 0.8519], ["O", 0.1524, 0.3817, 0.3523], ["O", 0.9608, 0.1152, 0.0051], ["Ta", 0.1386, 0.5125, 0.4644], ["O", 0.9369, 0.233, 0.6393], ["O", 0.3177, 0.9301, 0.5612], ["O", 0.0843, 0.6928, 0.0055], ["O", 0.9854, 0.9884, 0.8156], ["O", 0.2353, 0.326, 0.0215], ["O", 0.1785, 0.1122, 0.4202], ["Ta", 0.6414, 0.526, 0.3266], ["O", 0.2797, 0.5885, 0.4826], ["O", 0.9159, 0.7119, 0.7239], ["O", 0.0458, 0.332, 0.8363], ["O", 0.8991, 0.7446, 0.4857], ["Ta", 0.0198, 0.7984, 0.3784], ["O", 0.0076, 0.4773, 0.1029], ["Ta", 0.0697, 0.6333, 0.1499], ["Ta", 0.3062, 0.3957, 0.897], ["O", 0.6855, 0.2486, 0.5802], ["O", 0.7518, 0.4699, 0.204], ["Ho", 0.0514, 0.6238, 0.8287], ["O", 0.721, 0.7004, 0.6343], ["O", 0.3619, 0.7443, 0.3093], ["Ho", 0.6687, 0.7737, 0.4621], ["O", 0.5888, 0.2743, 0.0589], ["Ho", 0.7197, 0.2642, 0.1973], ["Ho", 0.0417, 0.289, 0.0307], ["O", 0.4639, 0.299, 0.8519], ["O", 0.781, 0.1533, 0.8111], ["Ta", 0.4589, 0.5243, 0.5901], ["O", 0.2913, 0.0235, 0.8131], ["O", 0.1792, 0.8199, 0.4418], ["O", 0.4316, 0.4916, 0.9651], ["O", 0.5577, 0.6446, 0.828], ["O", 0.5248, 0.0871, 0.8534], ["O", 0.8949, 0.8814, 0.2838], ["Ta", 0.1611, 0.9832, 0.5408], ["O", 0.8689, 0.9046, 0.0497], ["O", 0.4359, 0.1478, 0.6178], ["O", 0.389, 0.7275, 0.0403], ["Ta", 0.7675, 0.0189, 0.3393], ["Ta", 0.8454, 0.0192, 0.9215], ["Ho", 0.5175, 0.2317, 0.4547], ["O", 0.6489, 0.1334, 0.3388], ["O", 0.1474, 0.1144, 0.6513], ["O", 0.0948, 0.8904, 0.6623], ["O", 0.4187, 0.3878, 0.5174], ["O", 0.1274, 0.1719, 0.1814]]}, "structure_after_r2scan": {"lattice_angstrom": [[11.469, -0.0, -0.086], [-0.0, 11.219, 0.042], [-0.086, 0.042, 11.111]], "sites_fractional": [["Ta", 0.6349, 0.1977, 0.9268], ["O", 0.0615, 0.6177, 0.3523], ["Ta", 0.8522, 0.5985, 0.5863], ["O", 0.6897, 0.7548, 0.0264], ["O", 0.8458, 0.3331, 0.0415], ["O", 0.2104, 0.5313, 0.8606], ["Ta", 0.7856, 0.2886, 0.6926], ["Ho", 0.7381, 0.7059, 0.8421], ["Ta", 0.7739, 0.7897, 0.1586], ["Ta", 0.8337, 0.5003, 0.0514], ["Ta", 0.3776, 0.6498, 0.1754], ["Ta", 0.1517, 0.9431, 0.8319], ["Ta", 0.2132, 0.2302, 0.3207], ["O", 0.6162, 0.3614, 0.3443], ["O", 0.0146, 0.962, 0.4431], ["O", 0.2314, 0.5736, 0.1705], ["O", 0.7244, 0.0902, 0.0224], ["O", 0.0834, 0.799, 0.2141], ["Ho", 0.8892, 0.8893, 0.6518], ["O", 0.6846, 0.916, 0.243], ["O", 0.7714, 0.543, 0.4486], ["O", 0.6953, 0.6929, 0.2813], ["O", 0.6772, 0.3366, 0.8262], ["O", 0.5912, 0.4774, 0.6721], ["O", 0.1422, 0.3728, 0.5858], ["O", 0.7727, 0.8989, 0.8139], ["Ta", 0.0913, 0.2597, 0.6962], ["O", 0.4019, 0.7056, 0.6268], ["O", 0.7679, 0.9502, 0.4966], ["Ta", 0.5586, 0.4762, 0.8472], ["O", 0.8336, 0.4548, 0.6799], ["O", 0.2617, 0.2673, 0.7772], ["O", 0.8724, 0.1238, 0.253], ["O", 0.8889, 0.6578, 0.1502], ["O", 0.5001, 0.8613, 0.4584], ["Ta", 0.396, 0.1523, 0.7722], ["O", 0.3697, 0.2122, 0.318], ["O", 0.0262, 0.568, 0.5843], ["O", 0.5071, 0.5535, 0.2159], ["O", 0.6848, 0.5145, 0.9589], ["Ta", 0.3599, 0.7906, 0.4844], ["O", 0.3889, 0.4988, 0.7435], ["O", 0.8888, 0.586, 0.9154], ["O", 0.1377, 0.9554, 0.9932], ["Ho", 0.0216, 0.995, 0.1477], ["O", 0.1973, 0.7819, 0.8211], ["O", 0.5464, 0.6041, 0.4552], ["Ho", 0.3615, 0.6758, 0.8465], ["O", 0.1578, 0.3868, 0.3494], ["O", 0.9624, 0.1147, 0.0042], ["Ta", 0.1384, 0.5097, 0.4708], ["O", 0.9353, 0.2314, 0.6373], ["O", 0.3141, 0.938, 0.5593], ["O", 0.0838, 0.6935, 0.0041], ["O", 0.9798, 0.9812, 0.8144], ["O", 0.2313, 0.331, 0.0244], ["O", 0.1725, 0.1365, 0.4507], ["Ta", 0.6393, 0.5246, 0.3243], ["O", 0.2785, 0.5837, 0.492], ["O", 0.9099, 0.7111, 0.724], ["O", 0.0453, 0.3216, 0.8404], ["O", 0.9022, 0.7452, 0.484], ["Ta", 0.0211, 0.7978, 0.376], ["O", 0.0078, 0.4744, 0.1068], ["Ta", 0.072, 0.6305, 0.1505], ["Ta", 0.3031, 0.3975, 0.8966], ["O", 0.6862, 0.2488, 0.5758], ["O", 0.7488, 0.47, 0.2011], ["Ho", 0.0538, 0.6335, 0.8248], ["O", 0.7211, 0.7019, 0.6281], ["O", 0.3613, 0.7461, 0.3086], ["Ho", 0.664, 0.7781, 0.4567], ["O", 0.5933, 0.2758, 0.0635], ["Ho", 0.7255, 0.2657, 0.2006], ["Ho", 0.0421, 0.2869, 0.0378], ["O", 0.4613, 0.3032, 0.8552], ["O", 0.7817, 0.1518, 0.8116], ["Ta", 0.4549, 0.5247, 0.585], ["O", 0.3019, 0.0197, 0.8169], ["O", 0.1791, 0.8217, 0.4421], ["O", 0.426, 0.498, 0.9646], ["O", 0.5533, 0.6459, 0.8277], ["O", 0.5286, 0.0879, 0.8589], ["O", 0.8949, 0.8791, 0.2806], ["Ta", 0.1557, 0.9824, 0.5401], ["O", 0.872, 0.9019, 0.0498], ["O", 0.4392, 0.1501, 0.6187], ["O", 0.3862, 0.734, 0.036], ["Ta", 0.7745, 0.0194, 0.339], ["Ta", 0.8471, 0.0166, 0.92], ["Ho", 0.5198, 0.2274, 0.4521], ["O", 0.6553, 0.1324, 0.3391], ["O", 0.137, 0.0945, 0.6811], ["O", 0.0852, 0.8827, 0.6548], ["O", 0.4232, 0.3871, 0.5079], ["O", 0.127, 0.1664, 0.1916]]}, "run_times": ["r²SCAN and HSE06 on the channel's crystal in our DFT code (8 atoms): 44 s on 16 vCPUs (Intel Xeon).", "melt, quench and vibrations of the glass with PET-MAD, 6 runs (96 atoms): 1,197 to 1,975 s each on 4 vCPUs (AMD EPYC).", "r²SCAN relaxation of the glass in our DFT code, 6 runs (96 atoms): 202 to 640 s each on 16 vCPUs (AMD EPYC, Intel Xeon).", "levels of the glass in our DFT code, once with HSE06 and twice with dielectric-dependent PBE0, 6 runs (96 atoms): 179 to 404 s each on 16 vCPUs (AMD EPYC, Intel Xeon).", "melt and quench of the insulator on the channel with PET-MAD, 10 runs (232 atoms): 652 to 1,073 s each on 16 vCPUs (AMD EPYC, Intel Xeon).", "r²SCAN relaxation of the stack in our DFT code, 10 runs (232 atoms): 427 to 1,250 s each on 16 vCPUs (AMD EPYC, Intel Xeon)."]}